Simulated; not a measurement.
{"formula": "Cs2LiLuCl6", "space_group": "Fm-3m", "property": "orbital make-up of the electronic states", "method": {"name": "r²SCAN+rVV10, with Löwdin's projections of the states", "program": "our DFT code", "known_error": "In our tests on 61 crystals, our DFT code and VASP agreed within 0.05 eV on a centre and 1 point on a share nine times in ten, but another choice of orbitals often changes a share by 10 to 60% of itself, and typically moves a centre by 0.1 eV, or by 0.3 for an early metal's d and 0.7 for a metal's p."}, "notes": ["Our DFT code projects the states on free atoms' orbitals, made orthogonal by Löwdin's method, and our own script averages over energy, so counts and shares are approximate.", "A shell's centre is the mean energy of the middle 80% of its filled states, over all its element's atoms, and its marks are the means around their 10% and 90% points. Its count includes its share of the bonds, so a formally empty shell has one too.", "Energies are from the valence-band top, and states are counted down to −12 eV, or −17 for Cs 5p, Lu 5d and Cl 3p. A shell may have gaps between its marks, so its centre is a mean and needn't be a level. Weight in a distant band can pull a mark far out, and the centre too.", "The shares of the highest filled and the lowest empty state are means over any states that are degenerate with them. Those within 0.3 eV can differ, since a flatter band nearby can outweigh that state.", "The rest of the states lies in shells that aren't named, such as most elements' outer s, or in no orbital, as between the atoms. Most metals' empty p shells aren't projected on, so their neighbours' counts and shares take in part of that weight.", "The empty d shell of Cs isn't projected on, so the other atoms' shares take in part of that weight.", "The d shell of Lu is wide enough to take in part of the neighbours' states, so its weight in the filled states can be too high.", "r²SCAN puts Lu's filled 4f levels too high, so their centre is too shallow.", "These states are calculated without spin–orbit coupling, which would split Cs 5p and Lu 4f.", "The remaining notes are on the crystal's structure and ground state.", "The gap of a halide in r²SCAN+rVV10 is typically 25 to 35% too narrow, by our tests."], "values": {"filled_shells": {"Cs 5p": {"electrons_per_atom": 6.0, "centre_eV": -5.68, "lower_mark_eV": -5.8, "upper_mark_eV": -5.2}, "Lu 5d": {"electrons_per_atom": 1.8, "centre_eV": null, "lower_mark_eV": null, "upper_mark_eV": -1.2}, "Lu 4f": {"electrons_per_atom": 14.0, "centre_eV": -2.54, "lower_mark_eV": -2.6, "upper_mark_eV": -2.4}, "Cl 3p": {"electrons_per_atom": 5.6, "centre_eV": -1.14, "lower_mark_eV": -2.4, "upper_mark_eV": -0.3}}, "shares_within_0.3_eV_of_the_valence_band_top_percent": {"Cl 3p": 98, "Lu 4f": 1, "the rest": 1}, "shares_within_0.3_eV_of_the_conduction_band_bottom_percent": {"Lu 5d": 73, "Cl 3p": 10, "the rest": 17}, "shares_of_the_highest_filled_state_percent": {"Cl 3p": 100}, "shares_of_the_lowest_empty_state_percent": {"Lu 5d": 70, "Cl 3p": 10, "the rest": 19}}, "structure": {"cell": {"a": 10.306}, "sites": [["Cs", "8c", 0.25, 0.25, 0.25], ["Li", "4a", 0, 0, 0], ["Lu", "4b", 0.5, 0.5, 0.5], ["Cl", "24e", 0.2502, 0, 0]], "relaxed_in": "r²SCAN+rVV10", "starting_structure": "a calculated one from the Materials Project"}, "ground_state": {"method": "r²SCAN+rVV10", "program": "our DFT code", "energy_above_hull_meV_per_atom": 0, "magnetic_order": "none"}, "notes_on_the_results": {"notes": ["Part of Lu 5d lies far down, among the s bands, which pull its lower mark down to −13.4 eV, and can pull its centre too, which comes out at −3.83 eV, so neither is given as a value.", "The highest energy at which Cs 5p holds most of the states is −5.53 eV, and the next band begins 2.10 eV above that."]}, "run_times": {"this_property": ["Our DFT code, r²SCAN+rVV10 single point with density of states (10 atoms, 5×5×5 k-mesh, 10×10×10 k-mesh for the density of states): 11 s on 16 vCPUs (AMD EPYC)."]}}